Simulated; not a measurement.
{"formula": "La4FeGa3O12", "space_group": "P-1", "property": "relaxed structure and formation energy", "method": {"name": "r²SCAN+U (U = 2.5 eV on Fe)", "program": "dft", "known_error": "On oxides and halides with a U in our tests, it missed measured formation enthalpies by 0.03 eV per atom and volumes by 1% on average. Its competing phases and elements may have used one too. Put on one zero, their energies agreed within 0.13 meV per atom in nine of ten, but about one magnetic run in fifty ended in another state."}, "notes": ["A learned potential took the relaxation's first steps, and DFT finished it. No distortion of lower symmetry was looked for, except any that an order of spins or orbitals brings, so the crystal may be unstable against one.", "The hull is built from a list of measured and predicted phases of these elements, in the same method. Most of those were relaxed by a learned potential and then loosely by DFT, which in a few left the potential's cell as it was.", "The energies of the metals with a U, and of O₂, F₂ and Cl₂, each have a shift that is fitted to measured formation enthalpies.", "A label such as La1 counts that element's sites, in the structure's order.", "In our tests on oxides, the gap in r²SCAN with a U missed measured ones by 0.5 eV on average, and was about as often too wide as too narrow.", "r²SCAN+U can choose the wrong magnetic order, or give one to a crystal that really has none."], "values": {"formation_energy_eV_per_atom": -2.995, "energy_above_hull_meV_per_atom": 8, "band_gap_eV": 2.73, "density_g_per_cm3": 7.06, "volume_Å3_per_atom": 11.9, "magnetic_order": "antiferromagnetic", "kind_of_order_is_decided_in_this_method": true, "net_moment_μB_per_formula_unit": 0.0, "dimensions_of_bonding": 3, "is_polar": false, "nearest_neighbours_Å": {"Ga–O": 1.97, "Fe–O": 2.0, "La–O": 2.39}, "neighbours": {"La1 and La2": "11 O at 2.39 to 3.03 Å [1 more O at 3.16 to 3.17 Å]", "Fe": "6 O (4 at 2.00 and 2 at 2.01 Å) [FeO₆ octahedron]", "Ga1 and Ga2": "6 O at 1.97 to 1.99 Å [GaO₆ octahedron]", "O1": "1 Ga at 1.98 Å, 1 Fe at 2.01 Å (Ga–O–Fe 155°) and 3 La (1 at 2.39, 1 at 2.79 and 1 at 2.81 Å)", "O2 and O5": "1 Ga at 1.97 Å, 1 Fe at 2.00 Å (Ga–O–Fe 161°) and 4 La (2 at 2.52 and 2 at 3.01 to 3.03 Å)", "O3 and O4": "2 Ga at 1.98 Å (162° apart) and 4 La (2 at 2.52 to 2.53 and 2 at 2.99 to 3.01 Å)", "O6": "2 Ga at 1.99 Å (156° apart) and 3 La (1 at 2.39, 1 at 2.78 and 1 at 2.79 Å)"}, "shortest_distances_of_other_pairs_Å": {"La–Ga": 3.35, "La–Fe": 3.36, "La–La": 3.85, "Ga–Ga": 3.89, "Fe–Ga": 3.9}, "lowest_mixture_of_other_formulas": [{"formula": "LaGaO3", "space_group": "Pnma", "share_of_atoms": 0.75, "formation_energy_eV_per_atom": -3.054, "structure_is_from": "the Materials Project"}, {"formula": "LaFeO3", "space_group": "Pnma", "share_of_atoms": 0.25, "formation_energy_eV_per_atom": -2.848, "structure_is_from": "the Materials Project"}], "energy_above_that_mixture_meV_per_atom": 8}, "structure": {"cell": {"a": 5.519, "b": 5.515, "c": 9.541, "alpha": 106.86, "beta": 90.21, "gamma": 119.52}, "sites": [["La", "2i", 0.1193, 0.2448, 0.3759], ["La", "2i", 0.3825, 0.7573, 0.1259], ["Fe", "1a", 0, 0, 0], ["Ga", "1f", 0.5, 0, 0.5], ["Ga", "2i", 0.2488, 0.4986, 0.7489], ["O", "2i", 0.0483, 0.6701, 0.8729], ["O", "2i", 0.1469, 0.2095, 0.8524], ["O", "2i", 0.1056, 0.7917, 0.396], ["O", "2i", 0.3544, 0.7899, 0.6447], ["O", "2i", 0.4005, 0.2115, 0.1054], ["O", "2i", 0.4497, 0.3245, 0.6243]], "relaxed_in": "r²SCAN+U (U = 2.5 eV on Fe)", "before_relaxation": {"source": "a calculated one from the Materials Project", "space_group": "P-1", "cell": {"a": 5.537, "b": 5.537, "c": 9.671, "alpha": 106.21, "beta": 90.81, "gamma": 119.16}, "sites": [["La", "2i", 0.1246, 0.2495, 0.3751], ["La", "2i", 0.3752, 0.7494, 0.1252], ["Fe", "1a", 0, 0, 0], ["Ga", "1f", 0.5, 0, 0.5], ["Ga", "2i", 0.2493, 0.4989, 0.7491], ["O", "2i", 0.0557, 0.6783, 0.8738], ["O", "2i", 0.0913, 0.1814, 0.8391], ["O", "2i", 0.0906, 0.7508, 0.4105], ["O", "2i", 0.4098, 0.8201, 0.66], ["O", "2i", 0.4128, 0.2525, 0.0912], ["O", "2i", 0.4454, 0.32, 0.6247]]}}, "notes_on_the_results": {"notes": ["Through its 11 O, La1 shares faces with 4 La, 1 Fe and 5 Ga, edges with 2 La and 2 Ga, and corners with 10 La. Through its 11 O, La2 shares faces with 4 La, 2 Fe and 4 Ga, edges with 2 La, 1 Fe and 1 Ga, and corners with 10 La. Through its 6 O, Fe shares faces with 6 La, edges with 2 La, and corners with 6 Ga. Through its 6 O, Ga1 shares faces with 6 La, edges with 2 La, and corners with 6 Ga (Ga–O–Ga 156 to 162°). Through its 6 O, Ga2 shares faces with 6 La, edges with 2 La, and corners with 3 Fe and 3 Ga (Ga–O–Ga 156 to 162°).", "The formation energy is relative to double hcp La, Fe's fitted energy, α-Ga and O₂'s fitted energy.", "Occupations of the d shells' natural orbitals, out of 1 for each spin, with U = 2.5 eV on Fe: Fe, majority 1.00 × 3, 0.99 × 2 and minority 0.26 × 2, 0.10 × 3.", "Whether the band gap is direct is left open, since the calculated cell, of 40 atoms, is nearly 4 copies of a smaller one, whose bands it folds together."]}, "run_times": {"relaxation_and_ground_state": ["The learned potential PET-OMat, first guess at the structure, which DFT may not use (20 atoms): 11 s on 4 vCPUs (AMD EPYC).", "r²SCAN+U single point, 13 runs (spin-polarised): from 10 s (20 atoms, 40 k-points) to 71 s (40 atoms, 84 k-points) on 16 vCPUs (AMD EPYC), summing to 4.5 min.", "r²SCAN+U single point (20 atoms, 32 k-points, light settings): 15 s on 4 vCPUs (AMD EPYC).", "r²SCAN+U relaxation, 2 runs (20 atoms, spin-polarised): 41 s (40 k-points, 10 steps) and 76 s (48 k-points, 16 steps) on 16 vCPUs (AMD EPYC).", "r²SCAN+U search for the lowest filling of the orbitals (20 atoms, 12 k-points, spin-polarised, light settings): 27 s on 4 vCPUs (AMD EPYC).", "r²SCAN+U single point with band energies, 2 runs (40 atoms, 84 k-points, spin-polarised): 42 s (bands at 7 k-points) and 98 s (bands at 68 k-points) on 16 vCPUs (AMD EPYC).", "Together these used 2.4 vCPU-hours."]}}